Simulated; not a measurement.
{"film": "amorphous Ga₂O₃", "defect": "one added H", "series": "Added H atoms in amorphous Ga₂O₃, from site to site", "method": "Plane-wave PAW DFT in our DFT code, at the one k-point (¼, ¼, ¼) and at the film's own fixed lattice. r²SCAN found the structures, with the middle of a smooth cutoff at 330 eV in the searches and then at 540 eV. HSE06, DD-PBE0 and HISS are single points at those structures, at 510 eV. DD-PBE0 has 1/ε∞ = 0.307 of exact exchange, by the film's calculated ε∞, and HISS is a double range-separated hybrid. An even number of electrons was relaxed without spin, and then tested for a lower magnetic state in r²SCAN, but in the hybrids only at saddles with a narrow gap. \"HSE06, relaxed\" is no single point, but has each structure converged again in HSE06. At each charge DFT relaxed starting structures about the site, and for a full shell that stayed there a learned potential proposed more. The lowest form at the site was taken, which needn't be the lowest in the cell. Where hops were searched, it then settled, step by step, into any lower minimum that it reaches with its electrons kept, either over less than 0.2 eV or, if that minimum is no hop away, by a way no higher than its lowest hop. Values are for the settled form unless they say otherwise. H was searched throughout one sphere, of radius 3.5 Å about an O, so its forms lie at different places. At +1 it's a hydroxyl. At −1 it was searched as H⁻ on metal, and separately as a hydroxyl beside two electrons that metals trap within 4.2 Å of the H, and a level takes the lower of those in each method unless it says otherwise. That second search mostly began by drawing two metals together as the O between them made way. It had no learned potential, hops or settling, so how fast its form arises is unknown, and charge 0 wasn't started from it. A hop moves an O or H by over 1.5 Å to another site, or changes what an H is bonded to. It keeps any trapped electrons at every minimum and saddle on its way, and in r²SCAN has a barrier back of at least 0.15 eV. Its barrier is r²SCAN's highest saddle over the start, with no zero-point energy or correction for images. Where it has several, those within 0.1 eV of that one were tested too, and some lower ones, as where its prefactor is large. Its rate adds the waiting time over any of them that lengthens the wait by a quarter or more in some method. An untested one may still be the slowest. A rate is along that one way, and counts no time in any minimum but the start. A hop's end may fall further. A single hop may be undone, so these aren't the activation energies of diffusion. Climbing-image nudged elastic bands (NEBs) ran towards the likeliest neighbouring minima. A saddle was sought at each hump, and any that converged was relaxed down both sides, until saddles, or NEBs with no hump, joined the two ends, or a few rounds had run. The lowest hops found are given, with each sort of end in turn. Rates are from harmonic transition-state theory with quantum modes and no thermal expansion, times Skodje and Truhlar's tunnelling factor for a parabolic barrier. A prefactor is one saddle's rate divided by exp(−barrier/kT), so it includes the zero-point energy, which the barrier leaves out. Every method's rate has r²SCAN's prefactor, in which any other mode within 15 cm⁻¹ of zero counts as 15. The modes are the whole cell's, at the lower cutoff. Structures and charges are r²SCAN's. In, Ga and Zn count as bonded to O within 2.65, 2.35 and 2.5 Å, and to H within 2.45, 2.2 and 2.25. A bond to O is broken or made if it passes that by 0.15 Å on both sides. Coordinates are in Å from the O, the vacant site, the H or the middle of two H.", "film's_making": "The film is modelled by 8 cubic, periodic and stoichiometric cells of 180 atoms, with no surface and no hydrogen of their own. A learned potential cooled each from a melt, at 10 K/ps from 1,900 to 700 K, at no pressure. r²SCAN relaxed the cells to zero pressure, though a cube keeps a shear stress of about 1 GPa, and aged them: it put a vacancy (neutral, and +2) or a proton at each O, or a hydride beside each metal atom, relaxed, undid that and relaxed again, and kept any form that was over 0.04 eV lower with no O–O or metal–metal bond. A wider search can still find lower ones. A sputtered or ALD film isn't made so, and its structure may differ.", "known_errors": "At 34 sites r²SCAN's search was repeated with twice the effort and another seed. Of their 50 lowest barriers, 37 stayed within 0.05 eV. The rest moved by a median of 24%, and three several-fold, mostly as the defect began in another form. At the full cutoff and with opposite finite differences, 12 hops' r²SCAN prefactors moved by 0.08 of a decade (root mean square; 20%), but the harmonic approximation itself wasn't tested. Converged again in cells eight times as large, in r²SCAN at the lower cutoff, 61 barriers moved by 0.10 eV (root mean square; 12% of their mean), and most where the defect rearranges the film widely. Nine more had saddles whose filled level lay over r²SCAN's conduction edge or within 0.3 eV of it, and at least four of those ionised. Even with their electrons kept at the defect, the nine fell by 25% on average (17% in HSE06 at those structures), and two by over 75%. At the same structures, 31 r²SCAN barriers differed in VASP by 0.05 eV (root mean square; 6%). Against the RPA at the same structures, 36 barriers of defects with H were on average 12% lower in r²SCAN, and 7 to 8% in HSE06 and DD-PBE0, while HISS's scattered by 12%. For 24 of bare vacancies, the root mean square difference was 5% in HSE06 and DD-PBE0, 10% in r²SCAN and 14% in HISS. ", "lab_check": "We found no measurement of single hops in a film, or of H⁻'s, so only H⁺'s long-range diffusion was tested. For H⁺ in crystalline In₂O₃, HSE06's diffusivity at 450 °C was 6 times the measured one, within our bar of 30 times, but its activation energy was 44% (0.21 eV) too high, which misses our bar of 25%. In amorphous InGaZnO₄, HSE06's diffusivity (a geometric mean of eight cells) was off from four measured ones by a factor of 12 (from the logarithms' root mean square), within the bar of 30, being about 12 times too low at 100 °C and 19 times too high at 400. Its activation energy was 54% (0.44 eV) over the slope through those four, which misses the bar of 25%, and the other methods' were 46 to 68% over. The search was widened after the first comparison, in which HSE06 had a factor of 14 and 61%. The four are from one study, by way of a later paper's figure, of films rich in H whose ratio we took to be 1:1:1, and don't lie on one line: deuterium's slope up to 200 °C is 0.89 eV, and H's from 300 °C is 1.29. In crystalline ZnO, where we set no bar as measured slopes disagree, HSE06's diffusivity at 300 °C was about 85 times two measured ones, which traps may lower. Models of films' anneals and transistors' drift that were built on like calculations have missed their tests against measurements.", "cell": {"atoms": "Ga72 O108", "side_Å": 12.96, "film's_density_g/cm³": 5.26}, "site": "cell 8, site 129, an O that was chosen at random, apart from its cell's others", "charges": [{"charge": "+1", "start": {"hydrogen_is": "a hydroxyl", "hydrogen": [{"nearest_O_Å": 0.976, "next_O_Å": 1.94, "between_those_O_Å": 2.61, "nearest_O's_metals": "Ga at 1.91 Å (4 O), Ga at 2.05 Å (6 O), Ga at 2.30 Å (6 O)", "Bader_charge_e": 0.6}]}, "search": "21 relaxations at neighbouring places, 37 NEBs and 39 saddles", "hops": [{"hop": "the proton moves to another O", "saddles_on_the_way": 2, "H_moves_Å": [2.48], "film's_change": {"furthest_move": "O by 0.40 Å", "bonds_broken": "1 Ga–O"}, "saddle": {"its_unstable_mode_moves_most": "H", "hydrogen": [{"nearest_O_Å": 1.187, "next_O_Å": 1.27, "between_those_O_Å": 2.45, "nearest_O's_metals": "Ga at 1.85 Å (4 O), Ga at 1.88 Å (5 O)", "Bader_charge_e": 0.63}], "atoms_within_3.5_Å_of_the_moving_H_xyz": "H 0.00 0.00 0.00; O -1.01 -0.31 0.55; O 1.13 0.43 -0.40; Ga 1.33 1.52 1.05; Ga 1.90 -0.83 -1.48; O 1.02 -2.30 -0.53; O -0.28 2.45 0.75; Ga -0.83 -1.50 1.95; Ga -2.60 -0.22 -0.45; O 1.02 0.53 2.54; Ga -0.42 -2.45 -1.73; O -2.03 -1.60 -1.71; O 0.66 -1.39 -2.78; O 0.11 1.59 -2.90; Ga -2.01 2.28 1.46; O 0.68 -2.53 2.31; O -2.71 0.81 -2.05", "imaginary_wavenumber_cm⁻¹": 686}, "end": {"hydrogen_is": "a hydroxyl", "hydrogen": [{"nearest_O_Å": 0.973, "next_O_Å": 2.05, "between_those_O_Å": 2.85, "nearest_O's_metals": "Ga at 1.89 Å (4 O), Ga at 1.94 Å (5 O)", "Bader_charge_e": 0.61}]}, "end_over_the_start_eV": {"r²SCAN": 0.1, "HSE06": 0.1, "DD-PBE0": 0.1, "HISS": 0.1, "HSE06, relaxed": 0.1}, "barrier_eV": {"r²SCAN": 0.36, "HSE06": 0.32, "DD-PBE0": 0.33, "HISS": 0.3, "HSE06, relaxed": 0.32}, "barrier's_range_across_methods": {"eV": 0.06, "percent_of_their_mean": 18}, "zero-point_change_eV": -0.1, "rates": {"100 °C": {"prefactor_THz": 61.0, "log10_of_the_rate_per_second": {"r²SCAN": 9.0, "HSE06": 9.4, "DD-PBE0": 9.4, "HISS": 9.8, "HSE06, relaxed": 9.5}, "range_in_decades": 0.8, "H's_rate_over_D's": 3.7}, "250 °C": {"prefactor_THz": 23.0, "log10_of_the_rate_per_second": {"r²SCAN": 9.9, "HSE06": 10.3, "DD-PBE0": 10.2, "HISS": 10.5, "HSE06, relaxed": 10.3}, "range_in_decades": 0.6, "H's_rate_over_D's": 2.6}, "400 °C": {"prefactor_THz": 14.0, "log10_of_the_rate_per_second": {"r²SCAN": 10.5, "HSE06": 10.7, "DD-PBE0": 10.7, "HISS": 10.9, "HSE06, relaxed": 10.7}, "range_in_decades": 0.4, "H's_rate_over_D's": 2.2}}}, {"hop": "the proton moves to another O", "saddles_on_the_way": 1, "H_moves_Å": [1.45], "film's_change": {"furthest_move": "O by 0.31 Å"}, "saddle": {"its_unstable_mode_moves_most": "H", "hydrogen": [{"nearest_O_Å": 1.13, "next_O_Å": 1.42, "between_those_O_Å": 2.52, "nearest_O's_metals": "Ga at 1.94 Å (4 O), Ga at 1.97 Å (4 O), Ga at 2.07 Å (5 O)", "Bader_charge_e": 0.62}], "atoms_within_3.5_Å_of_the_moving_H_xyz": "H 0.00 0.00 0.00; O -0.07 0.47 1.02; O 0.16 -0.19 -1.40; Ga 0.08 2.26 0.27; O 2.15 -0.78 0.18; Ga 1.57 -0.25 1.83; Ga -1.51 0.37 -1.95; Ga 1.94 0.52 -1.63; O -1.29 2.06 -1.01; O 1.67 2.12 -0.56; O -1.27 -1.76 1.70; Ga -1.80 0.20 2.13; O -2.67 -0.88 -1.21; Ga 2.07 -2.44 -0.58; Ga -2.61 -1.93 0.41; O -2.12 2.15 1.68", "imaginary_wavenumber_cm⁻¹": 545}, "end": {"hydrogen_is": "a hydroxyl", "hydrogen": [{"nearest_O_Å": 0.981, "next_O_Å": 2.19, "between_those_O_Å": 2.65, "nearest_O's_metals": "Ga at 1.96 Å (4 O), Ga at 2.04 Å (4 O), Ga at 2.11 Å (5 O)", "Bader_charge_e": 0.62}]}, "end_over_the_start_eV": {"r²SCAN": 0.68, "HSE06": 0.73, "DD-PBE0": 0.75, "HISS": 0.82, "HSE06, relaxed": 0.72}, "barrier_eV": {"r²SCAN": 0.94, "HSE06": 1.02, "DD-PBE0": 1.09, "HISS": 1.22, "HSE06, relaxed": 1.02}, "barrier's_range_across_methods": {"eV": 0.28, "percent_of_their_mean": 27}, "zero-point_change_eV": -0.13, "rates": {"100 °C": {"prefactor_THz": 220.0, "log10_of_the_rate_per_second": {"r²SCAN": 1.6, "HSE06": 0.6, "DD-PBE0": -0.3, "HISS": -2.2, "HSE06, relaxed": 0.6}, "range_in_decades": 3.8, "H's_rate_over_D's": 2.9}, "250 °C": {"prefactor_THz": 74.0, "log10_of_the_rate_per_second": {"r²SCAN": 4.8, "HSE06": 4.1, "DD-PBE0": 3.4, "HISS": 2.1, "HSE06, relaxed": 4.1}, "range_in_decades": 2.7, "H's_rate_over_D's": 2.2}, "400 °C": {"prefactor_THz": 42.0, "log10_of_the_rate_per_second": {"r²SCAN": 6.6, "HSE06": 6.0, "DD-PBE0": 5.5, "HISS": 4.5, "HSE06, relaxed": 6.0}, "range_in_decades": 2.1, "H's_rate_over_D's": 1.9}}}, {"hop": "the proton moves to another O", "saddles_on_the_way": 2, "at_the_highest": "H turns on its O", "H_moves_Å": [2.78], "film's_change": {"furthest_move": "Ga by 0.42 Å", "bonds_broken": "1 Ga–O"}, "saddle": {"its_unstable_mode_moves_most": "H", "hydrogen": [{"nearest_O_Å": 0.969, "next_O_Å": 1.93, "between_those_O_Å": 2.82, "nearest_O's_metals": "Ga at 1.89 Å (4 O), Ga at 2.28 Å (6 O), Ga at 2.29 Å (6 O)", "Bader_charge_e": 0.56}], "atoms_within_3.5_Å_of_the_moving_H_xyz": "H 0.00 0.00 0.00; O -0.24 -0.80 -0.48; O 1.27 1.23 0.76; Ga 1.97 -0.26 -0.28; O -1.59 1.18 0.61; Ga -2.06 -0.34 -0.45; Ga -0.16 1.38 1.85; O 1.60 1.05 -1.70; O 1.74 -1.47 1.49; O -0.32 -0.07 2.95; Ga 1.33 2.63 -0.61; O 2.14 -1.89 -1.15; Ga 0.41 -2.55 -1.81; O -2.51 0.01 -2.20; O -3.00 -1.74 0.25", "imaginary_wavenumber_cm⁻¹": 422}, "end": {"hydrogen_is": "a hydroxyl", "hydrogen": [{"nearest_O_Å": 1.009, "next_O_Å": 1.58, "between_those_O_Å": 2.55, "nearest_O's_metals": "Ga at 1.87 Å (4 O), Ga at 1.97 Å (5 O)", "Bader_charge_e": 0.62}]}, "end_over_the_start_eV": {"r²SCAN": 0.47, "HSE06": 0.43, "DD-PBE0": 0.41, "HISS": 0.39, "HSE06, relaxed": 0.43}, "barrier_eV": {"r²SCAN": 0.97, "HSE06": 0.97, "DD-PBE0": 0.96, "HISS": 0.98, "HSE06, relaxed": 0.97}, "barrier's_range_across_methods": {"eV": 0.01, "percent_of_their_mean": 1}, "zero-point_change_eV": -0.03, "rates": {"100 °C": {"prefactor_THz": 42.0, "log10_of_the_rate_per_second": {"r²SCAN": 0.6, "HSE06": 0.6, "DD-PBE0": 0.6, "HISS": 0.4, "HSE06, relaxed": 0.5}, "range_in_decades": 0.2, "H's_rate_over_D's": 1.4}, "250 °C": {"prefactor_THz": 40.0, "log10_of_the_rate_per_second": {"r²SCAN": 4.3, "HSE06": 4.3, "DD-PBE0": 4.3, "HISS": 4.2, "HSE06, relaxed": 4.3}, "range_in_decades": 0.1, "H's_rate_over_D's": 1.3}, "400 °C": {"prefactor_THz": 41.0, "log10_of_the_rate_per_second": {"r²SCAN": 6.4, "HSE06": 6.4, "DD-PBE0": 6.4, "HISS": 6.3, "HSE06, relaxed": 6.4}, "range_in_decades": 0.1, "H's_rate_over_D's": 1.3}}}]}, {"charge": "−1", "start": {"hydrogen_is": "H on metal", "hydrogen": [{"nearest_O_Å": 2.516, "its_metals": "Ga at 1.60 Å (4 O)", "Bader_charge_e": -0.45}]}, "search": "43 relaxations at neighbouring places, 22 NEBs and 28 saddles", "ionising": "It can give electrons to the conduction band, as it becomes a hydroxyl. In r²SCAN the lowest such way found has its top 1.49 eV over the start. That is only an upper bound, and has no rate, since the band lies well over its true edge at this k-point.", "hops": [{"hop": "H moves among the metals", "saddles_on_the_way": 1, "H_moves_Å": [2.41], "film's_change": {"furthest_move": "O by 0.58 Å", "move_over_0.5_Å": "1 O", "bonds_broken": "1 Ga–O", "bonds_made": "2 Ga–O"}, "saddle": {"its_unstable_mode_moves_most": "H", "hydrogen": [{"nearest_O_Å": 2.297, "its_metals": "Ga at 1.80 Å (4 O), Ga at 1.90 Å (4 O)", "Bader_charge_e": -0.48}], "atoms_within_3.5_Å_of_the_moving_H_xyz": "H 0.00 0.00 0.00; Ga -0.36 1.70 0.44; Ga 0.11 -0.04 -1.90; O -0.50 1.71 -1.46; O 1.78 -0.78 -1.46; O -0.46 1.20 2.29; O -2.47 -0.31 0.92; Ga -1.25 -0.58 2.46; O 0.57 -1.02 2.88; Ga 3.19 -0.21 -0.44; O 2.71 1.68 -0.88; O -0.71 -1.37 -2.97; O -2.05 2.53 0.82; Ga -2.71 -2.00 0.17; O 0.73 3.27 0.59", "imaginary_wavenumber_cm⁻¹": 166}, "end": {"hydrogen_is": "H on metal", "hydrogen": [{"nearest_O_Å": 2.495, "its_metals": "Ga at 1.57 Å (4 O)", "Bader_charge_e": -0.43}]}, "end_over_the_start_eV": {"r²SCAN": 0.3, "HSE06": 0.38, "DD-PBE0": 0.44, "HISS": 0.53, "HSE06, relaxed": 0.38}, "barrier_eV": {"r²SCAN": 0.6, "HSE06": 0.65, "DD-PBE0": 0.7, "HISS": 0.83, "HSE06, relaxed": 0.65}, "barrier's_range_across_methods": {"eV": 0.23, "percent_of_their_mean": 34}, "zero-point_change_eV": -0.07, "rates": {"100 °C": {"prefactor_THz": 44.0, "log10_of_the_rate_per_second": {"r²SCAN": 5.6, "HSE06": 4.9, "DD-PBE0": 4.2, "HISS": 2.4, "HSE06, relaxed": 4.9}, "range_in_decades": 3.2, "H's_rate_over_D's": 1.3}, "250 °C": {"prefactor_THz": 30.0, "log10_of_the_rate_per_second": {"r²SCAN": 7.7, "HSE06": 7.3, "DD-PBE0": 6.7, "HISS": 5.5, "HSE06, relaxed": 7.2}, "range_in_decades": 2.3, "H's_rate_over_D's": 1.2}, "400 °C": {"prefactor_THz": 25.0, "log10_of_the_rate_per_second": {"r²SCAN": 8.9, "HSE06": 8.6, "DD-PBE0": 8.2, "HISS": 7.2, "HSE06, relaxed": 8.5}, "range_in_decades": 1.8, "H's_rate_over_D's": 1.2}}}, {"hop": "from H on metal to a hydroxyl", "saddles_on_the_way": 1, "H_moves_Å": [2.05], "film's_change": {"furthest_move": "O by 1.29 Å", "move_over_0.5_Å": "4 O", "bonds_broken": "2 Ga–O", "bonds_made": "2 Ga–O"}, "saddle": {"its_unstable_mode_moves_most": "H", "hydrogen": [{"nearest_O_Å": 1.332, "next_O_Å": 2.7, "between_those_O_Å": 2.67, "nearest_O's_metals": "Ga at 1.77 Å (4 O), Ga at 1.89 Å (5 O)", "its_metals": "Ga at 1.70 Å (3 O)", "Bader_charge_e": 0.12}], "atoms_within_3.5_Å_of_the_moving_H_xyz": "H 0.00 0.00 0.00; O 1.26 -0.38 0.22; Ga -1.15 0.85 -0.93; Ga 1.51 -1.65 -1.16; Ga 2.18 0.98 0.87; O 0.04 -2.66 -0.47; O 1.31 -0.50 -2.67; O -0.22 1.92 -2.32; O -1.58 2.60 -0.17; O 1.57 2.69 0.38; O -2.16 0.16 -2.35; Ga -1.76 -2.74 -0.83; Ga 0.98 2.96 -1.45", "imaginary_wavenumber_cm⁻¹": 930}, "end": {"hydrogen_is": "a hydroxyl", "hydrogen": [{"nearest_O_Å": 1.009, "next_O_Å": 2.54, "between_those_O_Å": 2.67, "nearest_O's_metals": "Ga at 1.81 Å (4 O), Ga at 1.96 Å (5 O)", "Bader_charge_e": 0.52}], "trapped_electrons": {"of_the_highest_filled_level": "Ga with 3 O has 34% (and gains 1.06 e)"}}, "end_over_the_start_eV": {"r²SCAN": 1.09, "HSE06": 1.12, "DD-PBE0": 1.21, "HISS": 1.39, "HSE06, relaxed": 1.11}, "barrier_eV": {"r²SCAN": 1.32, "HSE06": 1.37, "DD-PBE0": 1.43, "HISS": 1.53, "HSE06, relaxed": 1.36}, "barrier's_range_across_methods": {"eV": 0.22, "percent_of_their_mean": 16}, "zero-point_change_eV": -0.08, "rates": {"100 °C": {"prefactor_THz": 460.0, "log10_of_the_rate_per_second": {"r²SCAN": -3.1, "HSE06": -3.8, "DD-PBE0": -4.6, "HISS": -6.1, "HSE06, relaxed": -3.8}, "range_in_decades": 2.9, "H's_rate_over_D's": 2.5}, "250 °C": {"prefactor_THz": 230.0, "log10_of_the_rate_per_second": {"r²SCAN": 1.7, "HSE06": 1.2, "DD-PBE0": 0.6, "HISS": -0.4, "HSE06, relaxed": 1.2}, "range_in_decades": 2.1, "H's_rate_over_D's": 1.9}, "400 °C": {"prefactor_THz": 170.0, "log10_of_the_rate_per_second": {"r²SCAN": 4.4, "HSE06": 4.0, "DD-PBE0": 3.5, "HISS": 2.7, "HSE06, relaxed": 4.0}, "range_in_decades": 1.6, "H's_rate_over_D's": 1.7}}}]}], "note_on_the_runs": "A run of rough relaxations has up to four, with the time of all and the steps of the longest.", "run_times": ["rough r²SCAN relaxations of a search, in our DFT code, 18 runs (181 atoms): 66 to 547 s each on 8 vCPUs (AMD EPYC).", "rough r²SCAN bands, with their saddles and descents, in our DFT code, 59 runs (181 atoms): 152 to 3,205 s each on 8 vCPUs (AMD EPYC, Intel Xeon).", "r²SCAN saddle search and single point, in our DFT code, 6 runs (181 atoms): 292 to 458 s each on 8 vCPUs (AMD EPYC).", "single points in HSE06, DD-PBE0, HISS, with the search for lower states, in our DFT code, 10 runs (181 atoms): 44 to 57 s each on one H200.", "HSE06 saddle search and single point, in our DFT code, 5 runs (181 atoms): 29 to 33 s each on one H200.", "r²SCAN relaxation and single point, in our DFT code, 5 runs (181 atoms): 213 to 289 s each on 8 vCPUs (AMD EPYC).", "HSE06 relaxation and single point, in our DFT code, 5 runs (181 atoms): 19 to 27 s each on one H200.", "the whole cell's rough r²SCAN force constants, by finite differences, in our DFT code, 7 runs (181 atoms): 168 to 242 s each on one H200.", "the whole cell's rough r²SCAN force constants, by finite differences, in our DFT code (181 atoms): 206 s on one H100.", "single points in r²SCAN, HSE06, DD-PBE0, HISS, with the search for lower states, in our DFT code, 2 runs (181 atoms): 41 to 44 s each on one H100."]}